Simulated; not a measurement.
{"title": "SiH₄ leaving (*C)SiH₃, with a neighbour's H, on 4H-SiC(0001), with one H on each top Si atom (after 2 H₂)", "sort": "elimination of a saturated product", "process": "chemical etching, by neutral molecules or atoms in a vacuum, with no ions, light or solvent", "equation": "(*C)SiH₃ + *Si–H → *C–*Si + SiH₄(g), where the two that stay were already bonded before the step", "notation": "A star marks an atom that is bound to the rest of the solid, a dot a dangling bond, and (g) one molecule or atom in the gas.", "surface": "4H-SiC(0001), with one H on each top Si atom. The surface had already been through (*C)₃SiH + H₂(g) → (*C)₂SiH₂ + *CH. Then came (*C)₂SiH₂ + H₂(g) → (*C)SiH₃ + *CH. Each earlier step gave the lowest such product that a search found, whatever its barrier.", "series": [{"series": "A surface atom takes a neighbour's end group (the atom's end groups: H₃; the atom's bonds to the solid: 1; the earlier steps: 2 × H₂; the group that moves: H)", "what_changes": "the surface and its site", "here": "4H-SiC(0001), with one H on each top Si atom; site 1; (*C)SiH₃"}], "method": {"slab": "The slab was cut from the bulk crystal, with 4 bilayers and an H-capped back. The lowest bilayer and its H are held. For this record DFT relaxed all but the 36 held atoms of the slab's 124 (Si₄₈C₄₈H₂₈), in a periodic cell of 10.65 by 10.65 Å at 120° (0.98 nm²) that is 25 Å high. The cell's sides and the held atoms' places were set beforehand, with our DFT code, another plane-wave PAW code.", "dft": "Plane-wave PAW DFT in VASP 6.6.1, with a cutoff of 500 eV, the Γ point alone, Gaussian smearing of 0.01 eV and a dipole correction. Each gas is one molecule in a box, at the same cutoff. The PAW datasets are VASP's C_GW_new, H_GW and Si, whose projectors are applied in real space on slabs. Structures were converged on r²SCAN+rVV10's own forces, to 0.03 eV/Å unless a doubt says otherwise, by our optimiser, in which a learned potential only chooses the next point. Each energy is then a single point from a fresh start, with its total moment held at a whole number. Where a closed shell on a slab had orbitals that polarise easily, or a narrow gap, a start with opposed moments was tried too, and a triplet if that won, if the gap was narrow or, in r²SCAN+rVV10, if one atom had filled and empty levels close together. A molecule with a small gap was tried at other total moments. Other methods began from r²SCAN+rVV10's moments, and on a slab kept an open shell's total. The lowest state is given, and that search can miss a lower one. The values in HSE06-D3(BJ), rev-vdW-DF2 and RPBE are such single points on r²SCAN+rVV10's structures, and not those methods' own minima or saddles. RPBE has no dispersion term, so can put a state that dispersion binds, as it does a large adsorbed molecule, far too high. Short launches in RPBE start each run, seed its spins, and print the charges of r²SCAN+rVV10's orbitals, which they then hold still. Their energies and forces, of which VASP can warn, aren't used. HSE06's exact exchange is on VASP's coarser grid (PRECFOCK = Fast), which by an estimate puts about 1% of such cases off by 0.02 to 0.05 eV, or over 10% of a small value.", "search": "Paths were searched with the potential PET-MAD (PET-MAD-S 1.6, learned from r²SCAN without spin), with D3(BJ) added. From 7 choices of reacting atoms it relaxed 99 poses with the bonds half made, tried to climb from 7 of them to saddles, and drove the bonds from 10 other starts, and found 14 paths, repeats included. 4 of the lowest paths were then tried in DFT. The record gives the lowest, preferring those without side reactions. Each saddle has a negative curvature in DFT, and was followed down on both sides. A lower path, or another reaction altogether, may exist. Beside those counts, a second search from 26 new starts, with another learned potential, offered DFT one further path. The path that is given came from it. The lowest product was also sought by a second search, from new starts.", "zero_point_terms": "They are harmonic, from the vibrations of 12 atoms at and around the reacting bonds, with all the others held. DFT's are from central differences of 0.03 Å, which soften the turning of an X–H, so that a free H₂'s or HF's reads up to about 200i cm⁻¹. "}, "known_errors": ["Against seven measured activation energies of eliminations from silanes, halodisilanes and germanes in the gas, r²SCAN+rVV10 with zero-point terms was off by 0.18 eV on average (8%), and missed our mark on the changes between like reactions (0.28 eV off, or about 100% of their mean size). On those molecules ωB97M-V (7%) and CCSD(T) (5%) met our marks. Taking SiF₂, SiCl₂, GeCl₂ or GeBr₂ out of a whole dimer on a perfect (100) terrace needed about twice the energy that their measured desorption temperatures imply (2.1 eV or 93% more, for an assumed prefactor of 10¹⁴ per second), which missed our mark, so a real face probably loses them by another route. These checks, and any counts of repeated searches, are from calculations in our DFT code, another code. The quickest 26 of 28 steps that were searched afresh in both codes had the same sort of outcome, though in one a search found only a part of the path. Their r²SCAN+rVV10 barriers and other energies differed by a mean 0.018 eV (under 2%), and by at most 0.05 eV but for two reaction energies (0.13 and 0.28 eV), whose searches probably found different products. The other 2 weren't compared.", "In a random 44 steps with a whole barrier, a harder search from another seed moved that by a mean 0.04 eV (3%), and lowered no highest saddle by over 0.05 eV, but in two it found only a barrier 0.3 or 0.5 eV (5 or 48%) higher. Of eight with a partial or stray path, it lowered one by 1.05 eV (75% of those barriers' mean). Of 11 with no barrier, it gave a saddle in one. ", "Energies are electronic ones, extrapolated to no smearing, with no zero-point, thermal or entropy terms and no spin–orbit coupling. They hold for this slab and coverage, and the slab's size wasn't varied for this case.", "A surface that earlier steps prepared may not be in its lowest form. ", "An earlier step can leave the site far uphill, by up to 4 eV on diamond and SiC and about 1 eV on H-ended (110) faces of Si and Ge. The next step can relieve that strain, which may then be half or more of its reaction energy.", "The earlier steps leave the group in a pit, where its neighbours' new atoms can press on it, and its leaving relieves that strain. "], "reacting_bonds": {"mechanism_searched": "The reacting Si atom takes H from a nearby atom, and leaves. The two atoms that lose a bond are free to join.", "site_and_mechanism": "from a nearby atom", "bonds_to_form": ["Si85–H120"], "bonds_to_break": ["Si96–H120", "Si85–C82"], "pairs_that_the_search_drew_together": ["Si96–C82"]}, "outcome": "One saddle was found on the path. After that the new bonds are made, but what leaves had to be dragged off, and fell back when it was let go, so the path's end is no minimum.", "values": [{"quantity": "barrier", "definition": "The energy of the saddle less that of the surface before the step.", "eV": {"r²SCAN+rVV10": 1.22, "HSE06-D3(BJ)": 1.3, "rev-vdW-DF2": 1.16, "RPBE": 0.96}, "agreement": "The slab's 3 methods with dispersion span 0.14 eV, or 11% of r²SCAN+rVV10's value.", "zero_point_term_to_add_eV": {"r²SCAN+rVV10": -0.07}}, {"quantity": "largest rise", "definition": "Each method's own largest rise from one state to a later one, between the reactants and the products, among the states that it calculated. In r²SCAN+rVV10 it's from the surface before the step to the saddle.", "eV": {"r²SCAN+rVV10": 1.22, "HSE06-D3(BJ)": 1.45, "rev-vdW-DF2": 1.16, "RPBE": 0.96}, "agreement": "The slab's 3 methods with dispersion span 0.29 eV, or 24% of r²SCAN+rVV10's value.", "zero_point_term_to_add_eV": {"r²SCAN+rVV10": -0.07}}, {"quantity": "reaction energy", "definition": "The energy of the products apart less that of the surface before the step. It's negative where the step releases energy. The surface after is the lowest of 2 relaxed forms.", "eV": {"r²SCAN+rVV10": 1.18, "HSE06-D3(BJ)": 1.45, "rev-vdW-DF2": 1.11, "RPBE": 0.17}, "agreement": "The slab's 3 methods with dispersion agree on the sign, and span 0.34 eV, or 29% of r²SCAN+rVV10's value. RPBE, without dispersion, has the same sign as r²SCAN+rVV10.", "zero_point_term_to_add_eV": {"r²SCAN+rVV10": -0.14}}], "rate_constants": {"about": "log₁₀ of rates in s⁻¹ over one saddle at one site, by harmonic transition-state theory. Each takes its method's energies, and r²SCAN+rVV10's quantum vibrations of the atoms that the zero-point terms cover, with those under 50 cm⁻¹ raised to that. The spread is that of the methods with dispersion. It isn't the whole error, since tunnelling, other paths, anharmonic motion and the other atoms' entropy are left out. None is given where a barrier is too low for the theory, or from a molecule that the method binds by under 3kT. They haven't been checked against measurements, and aren't rates of growth or etching.", "tables": [{"of": "From the surface before the step over the saddle.", "rates": [{"celsius": 25, "log10_per_second": {"r²SCAN+rVV10": -6.4, "HSE06-D3(BJ)": -7.8, "rev-vdW-DF2": -5.3, "RPBE": -1.9}, "spread_in_decades": 2.5}, {"celsius": 250, "log10_per_second": {"r²SCAN+rVV10": 2.2, "HSE06-D3(BJ)": 1.4, "rev-vdW-DF2": 2.8, "RPBE": 4.8}, "spread_in_decades": 1.4}, {"celsius": 600, "log10_per_second": {"r²SCAN+rVV10": 6.8, "HSE06-D3(BJ)": 6.3, "rev-vdW-DF2": 7.2, "RPBE": 8.3}, "spread_in_decades": 0.9}]}]}, "notes": ["Where two minima follow each other on the path, the saddle between them wasn't located. They can differ in conformation or in bonding.", "A separate search over sites and conformers found no product of this equation alone that lies more than 0.05 eV below this path's."], "states": {"about": "All of these are r²SCAN+rVV10's, unless a key names another method. An atom's number is its place in the cell, and a bonded neighbour is any atom within about 1.3 times the sum of the covalent radii, which at a saddle can be a mere contact. Energies count from the surface before the step, with any arriving gas far away. An imaginary wavenumber is from DFT's curvature along a direction that the optimiser's model gave, so its size is roughly a lower limit. Stiff vibrations are the harmonic ones above 1300 cm⁻¹, of the atoms around the reacting bonds alone. A slab's gap and edges are those of the whole thin slab at its k-points, surface states and underside included, so they aren't the material's own. Where a molecule has no bound empty level, its LUMO is a state of its box. The dipole is the whole cell's, and is positive where its positive end is on top. Bader's charges are from VASP's smooth valence density, in basins that critic2 found, and in tests lay up to 0.23 e from those of our DFT code (about 6% of Si's, and 10% of H's). ", "in_order": [{"state": "the surface before the step", "is": "a minimum", "energy_eV": 0.0, "lengths_Å": {"Si85–H120": 2.61, "Si96–H120": 1.49, "Si85–C82": 1.96, "Si96–C82": 1.88}, "stiff_vibrations_per_cm": [2180, 2182, 2262, 2266, 2275], "bonded_neighbours_Å": {"C82": "Si96 1.88, Si94 1.88, Si85 1.96, Si70 2.04", "Si85": "H109 1.47, H121 1.48, H123 1.48, C82 1.96", "Si96": "H120 1.49, C81 1.85, C82 1.88, C84 1.88", "H120": "Si96 1.49"}, "bader_charges_e": {"C82": -2.69, "Si85": 2.6, "Si96": 2.74, "H120": -0.66}, "gap_eV": {"r²SCAN+rVV10": 2.81, "HSE06-D3(BJ)": 3.41}, "band_edges_from_the_vacuum_eV": {"r²SCAN+rVV10": {"highest_filled": -6.03, "lowest_empty": -3.22}, "HSE06-D3(BJ)": {"highest_filled": -6.41, "lowest_empty": -2.99}}, "dipole_e_Å": -0.99}, {"state": "the path's start", "is": "a minimum", "energy_eV": 0.0, "lengths_Å": {"Si85–H120": 2.61, "Si96–H120": 1.49, "Si85–C82": 1.96, "Si96–C82": 1.88}}, {"state": "the saddle", "is": "a saddle", "energy_eV": 1.22, "lengths_Å": {"Si85–H120": 1.67, "Si96–H120": 1.65, "Si85–C82": 2.78, "Si96–C82": 1.77}, "angles_deg": {"Si96–H120–Si85": 115, "C82–Si85–H120": 66}, "imaginary_wavenumber_per_cm": 229, "stiff_vibrations_per_cm": [1640, 2090, 2224, 2252, 2289], "bonded_neighbours_Å": {"C82": "Si96 1.77, Si94 1.81, Si70 1.84", "Si85": "H121 1.47, H123 1.47, H109 1.48, H120 1.67, Si96 2.81", "Si96": "H120 1.65, C82 1.77, C81 1.85, C84 1.86, Si85 2.81", "H120": "Si96 1.65, Si85 1.67"}, "bader_charges_e": {"C82": -2.65, "Si85": 2.54, "Si96": 2.74, "H120": -0.74}, "gap_eV": {"r²SCAN+rVV10": 2.22, "HSE06-D3(BJ)": 2.82}, "dipole_e_Å": -0.78}, {"state": "intermediate 1", "is": "a minimum", "energy_eV": 0.64, "lengths_Å": {"Si85–H120": 1.53, "Si96–H120": 1.87, "Si85–C82": 3.75, "Si96–C82": 1.74}}, {"state": "the path's end", "is": "no minimum, but the point to which the atoms were dragged", "energy_eV": 0.96, "lengths_Å": {"Si85–H120": 1.49, "Si96–H120": 3.09, "Si85–C82": 4.93, "Si96–C82": 1.73}}, {"state": "the surface after the step", "is": "a minimum", "lengths_Å": {"Si96–C82": 1.73}, "stiff_vibrations_per_cm": [2165], "bonded_neighbours_Å": {"C82": "Si96 1.73, Si94 1.81, Si70 1.83", "Si96": "C82 1.73, C81 1.82, C84 1.83"}, "bader_charges_e": {"C82": -2.66, "Si96": 2.64}, "gap_eV": {"r²SCAN+rVV10": 2.07, "HSE06-D3(BJ)": 2.72}, "band_edges_from_the_vacuum_eV": {"r²SCAN+rVV10": {"highest_filled": -5.55, "lowest_empty": -3.48}, "HSE06-D3(BJ)": {"highest_filled": -5.92, "lowest_empty": -3.2}}, "dipole_e_Å": -0.97}, {"state": "the leaving gas", "is": "a molecule of SiH₄", "lengths_Å": {"Si85–H120": 1.48}, "stiff_vibrations_per_cm": [2231, 2241, 2242, 2242], "bonded_neighbours_Å": {"Si85": "H120 1.48, H123 1.48, H121 1.48, H109 1.48", "H120": "Si85 1.48"}, "bader_charges_e": {"Si85": 2.58, "H120": -0.65}, "homo_lumo_gap_eV": {"r²SCAN+rVV10": 8.73, "HSE06-D3(BJ)": 8.97}}]}, "structures": {"about": "Positions in Å of the reacting groups and the atoms that hold them, with the vacuum along +z. The minima and saddles are r²SCAN+rVV10's. The slab is periodic in its plane, so two bonded atoms may be printed a cell apart.", "the path's start": "Si70 7.12 3.10 12.92; C81 7.07 -0.07 14.62; C82 7.04 2.96 14.95; C84 9.76 1.52 14.64; Si85 7.46 3.69 16.72; Si94 5.19 3.01 15.29; Si96 8.00 1.39 15.28; H109 6.94 2.77 17.75; H120 8.15 1.18 16.75; H121 8.90 3.83 16.97; H123 6.83 5.00 16.98", "the saddle": "Si70 7.10 3.10 12.82; C81 7.09 -0.04 14.67; C82 7.03 3.00 14.65; C84 9.76 1.54 14.68; Si85 7.63 3.16 17.37; Si94 5.31 3.04 15.22; Si96 7.94 1.55 15.09; H109 6.98 2.57 18.56; H120 7.78 1.63 16.73; H121 9.08 3.32 17.58; H123 7.04 4.49 17.09", "the surface after the step": "Si70 7.09 3.10 12.81; C81 7.09 -0.04 14.68; C82 7.02 3.00 14.64; C84 9.77 1.53 14.65; Si94 5.33 3.06 15.27; Si96 7.95 1.56 14.88"}, "notes_on_the_results": {"doubts": ["It ends on a hexagonally stacked bilayer, which is one of this polytype's two sorts of terrace."]}, "run_times": ["search for the lowest product with the learned potential PET-MAD and D3(BJ), 3 runs (122 to 124 atoms): 194 to 470 s each on 16 vCPUs (AMD EPYC, Intel Xeon).", "r²SCAN+rVV10 relaxation in VASP, with the learned potential PET-MAD choosing the steps, 3 runs (120 to 122 atoms): 315 to 475 s each on 16 vCPUs (AMD EPYC).", "r²SCAN+rVV10 single point in VASP, after a rough start in RPBE, 17 runs (119 to 124 atoms): 172 to 847 s each on 32 vCPUs (AMD EPYC, Intel Xeon).", "r²SCAN+rVV10 relaxation of a molecule in VASP, with the learned potential PET-MAD choosing the steps, 3 runs (2 to 5 atoms): 75 to 111 s each on 8 vCPUs (AMD EPYC).", "r²SCAN+rVV10 single point of a molecule in VASP, after a rough start in RPBE, 3 runs (2 to 5 atoms): 89 to 112 s each on 8 vCPUs (AMD EPYC, Intel Xeon).", "r²SCAN+rVV10 relaxation in VASP, with the learned potential PET-MAD choosing the steps, 8 runs (119 to 124 atoms): 166 to 519 s each on 32 vCPUs (AMD EPYC, Intel Xeon).", "relaxations with the learned potential PET-MAD and D3(BJ) (124 atoms): 353 s on 8 vCPUs (AMD EPYC).", "search for the step's paths with the learned potential PET-MAD and D3(BJ) (124 atoms): 2,598 s on 16 vCPUs (AMD EPYC).", "starts for a second search with the learned potential PET-MAD and D3(BJ) (124 atoms): 326 s on 8 vCPUs (AMD EPYC).", "searches for saddles and their ends with a learned potential, and not DFT (124 atoms): 81 s on one shared H100.", "single points on a second search's paths with the learned potential PET-MAD and D3(BJ) (124 atoms): 43 s on 4 vCPUs (AMD EPYC).", "r²SCAN+rVV10 search for saddles and their ends in VASP, with the learned potential PET-MAD choosing the steps (124 atoms): 11,185 s on 32 vCPUs (AMD EPYC).", "first guesses at the step's saddles with the learned potential PET-MAD and D3(BJ) (124 atoms): 396 s on 16 vCPUs (AMD EPYC).", "relaxations with a learned potential, and not DFT (119 atoms): 4 s on one shared H100.", "checks of the proposed structures with the learned potential PET-MAD and D3(BJ) (124 atoms): 45 s on 8 vCPUs (AMD EPYC).", "rev-vdW-DF2 single point of a molecule in VASP, after a rough start in RPBE (5 atoms): 57 s on 8 vCPUs (Intel Xeon).", "RPBE single point of a molecule in VASP, after a rough start in RPBE (5 atoms): 36 s on 8 vCPUs (Intel Xeon).", "HSE06-D3(BJ) single point of a molecule in VASP, after a rough start in RPBE (5 atoms): 45 s on 8 vCPUs (Intel Xeon).", "rev-vdW-DF2 single point in VASP, after a rough start in RPBE, 3 runs (119 to 124 atoms): 144 to 413 s each on 16 vCPUs (AMD EPYC).", "RPBE single point in VASP, after a rough start in RPBE, 3 runs (119 to 124 atoms): 125 to 403 s each on 16 vCPUs (AMD EPYC).", "HSE06-D3(BJ) single point in VASP, after a rough start in RPBE, 3 runs (119 to 124 atoms): 302 to 324 s each on 32 vCPUs (AMD EPYC, Intel Xeon).", "r²SCAN+rVV10 force constants by finite differences in VASP, 3 runs (119 to 124 atoms): 2,431 to 3,047 s each on 32 vCPUs (AMD EPYC, Intel Xeon).", "r²SCAN+rVV10 force constants by finite differences in VASP (5 atoms): 978 s on 8 vCPUs (Intel Xeon)."]}